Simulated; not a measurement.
{"material": "amorphous Sb₃₇Ge₆Te₅₇", "family": "selector and phase-change alloys", "design": {"base": "Te", "second": "Ge", "second_percent": 6, "third": "Sb", "third_percent": 37, "fourth": null, "fourth_percent": 0}, "nominal_atomic_percent": {"Ge": 6.0, "Sb": 37.0, "Te": 57.0}, "method": "One cell of this glass, which learned potentials quenched from the melt and DFT then relaxed. One cell's values scatter about the glass's. The melts were cooled under a load, which was chosen to bring six trial glasses near their measured densities. So fast a quench leaves more disorder than a real glass has, and the composition may really crystallise or unmix. The cells were relaxed in r²SCAN+rVV10 at one k-point, without spin, first by VASP and then more tightly by our DFT code, which moved this cell's atoms by up to 0.48 Å. The density, the neighbours, the spectrum and HSE06's levels are our DFT code's, of the cells as it left them. The moduli, the formation energy and any dielectric constant are VASP's, of the cells as VASP had left them. A cell counts as relaxed if no force is over 0.15 eV/Å. A learned potential proposes how the ions follow a strain or a field, and directions in which it slides are pinned. That can leave one cell's modulus a fifth too high. The moduli are Voigt's averages, an upper bound. Neighbours are counted within 0.4 Å of the sum of their covalent radii but not across four-membered rings, and their means are over the atoms. The mean bond length averages each kind of bond's median. The formation energy is from the elements' crystals and molecules, whose runs had their own cutoff and k-meshes, with no correction. The electrons' responses are plain r²SCAN's. The spectrum is our DFT code's, of independent electrons on a 2×2×2 mesh, with the empty bands raised by HSE06's shift. Tauc's line is fitted where α is 100,000 to 400,000 per cm. The index is at 1550 nm, from that spectrum alone. The index leaves out the defects' absorption, below the Tauc gap or under 0.25 eV in r²SCAN. From that cut up to the foot of the range of Tauc's fit, or to 0.2 eV above the cut if that is higher, ε₂ is capped by a curve of Tauc's form, (1 − cut/E)², which is scaled to meet the spectrum there, so that ε₂ falls to zero with no step. That shape is a choice. The cut, and the share of ε₂ that the cap keeps, are the whole glass's. A nearly gapless cell's index can be a fifth from the others'. In plain r²SCAN this cell's gap is 0.44 eV at Γ, but 0.30 eV on the spectrum's mesh, so a gap at Γ overstates its band gap.", "check_against_measurements": {"summary": "Against measurements on chalcogenide films and glasses, this method's mean error, and its root-mean-square error in a change, were: density 3% low and 4% (32 cases, and 1 with no value); Young's modulus 14% low and 20% (32 cases); index 7% high and 11% (18 cases); dielectric constant κ 4% high and 24% (8 cases, and 2 with no value); Tauc gap 22% low and 29% (27 cases). Over amorphous materials of all sorts, they were 1% high and 2% for 50 bond lengths, and 1% high and 13% for 53 coordination numbers. Between like materials the Tauc gap did no better than predicting no change. There were too few cases to judge dielectric constant κ. No formation energy or thermal conductivity was compared. The check didn't have the cap on the spectrum, or our DFT code's relaxation, spectra and levels, so the errors with those are untested.", "properties": {"density": {"bar": "met", "least_change_taken_as_resolved": "10%"}, "Young's modulus": {"bar": "missed, with an error in a change of 20%, against a bar of 13% and 44% for predicting no change", "least_change_taken_as_resolved": "22%"}, "refractive index": {"bar": "missed, with an error in a change of 11%, against a bar of 3.5% and 22% for predicting no change", "least_change_taken_as_resolved": "13%"}, "mean bond length": {"bar": "missed, with an error in a change of 2.7% among films, against a bar of 2% and 22% for predicting no change", "least_change_taken_as_resolved": "4%"}, "mean coordination number": {"bar": "missed, with an error in a change of 13% (15% among films), against a bar of 10% and 69% for predicting no change", "least_change_taken_as_resolved": "17%"}}, "failed": {"Tauc gap, between like materials": "an error in a change of 29%, against a bar of 9% and 24% for predicting no change"}}, "atoms_in_the_cell": {"Ge": 6, "Sb": 36, "Te": 56}, "density_g_per_cm3": 5.724, "youngs_modulus_gpa": null, "mean_coordination": 2.735, "mean_bond_length_angstrom": 2.86, "formation_energy_ev_per_atom": 0.019, "refractive_index": 4.791, "tauc_gap_ev": 0.688, "bulk_modulus_gpa": null, "shear_modulus_gpa": null, "hse06_gap_between_levels_at_gamma_ev": 0.623, "failures": ["It gave no response to a field. As VASP had left it, its Born charges missed their sum rule by over 0.1 e an atom, as a stalled run's can, and it is left out."], "structure_from_the_learned_potential": {"cubic_cell_side_angstrom": 14.93, "positions_angstrom": {"Ge": [[5.955, 14.587, 8.159], [14.872, 6.078, 4.679], [6.81, 9.187, 11.626], [10.523, 14.682, 13.327], [11.009, 3.713, 0.891], [14.162, 12.322, 4.366]], "Sb": [[5.078, 4.144, 14.55], [1.964, 10.575, 11.858], [1.602, 0.816, 1.724], [6.49, 6.465, 8.316], [2.995, 10.437, 5.022], [11.239, 7.379, 0.013], [14.13, 13.42, 12.659], [10.064, 7.721, 6.714], [1.163, 3.646, 11.469], [10.71, 2.926, 3.469], [6.526, 10.533, 8.054], [12.632, 14.419, 1.564], [4.748, 7.502, 12.327], [8.722, 12.578, 10.9], [11.548, 9.872, 3.551], [7.821, 3.051, 6.78], [10.818, 9.599, 11.336], [11.612, 2.262, 13.566], [4.123, 12.586, 1.6], [3.398, 7.665, 5.78], [2.753, 14.309, 10.218], [0.819, 9.628, 2.304], [5.43, 1.463, 2.462], [1.407, 3.726, 2.086], [8.379, 6.773, 3.052], [10.353, 2.351, 9.74], [14.475, 12.215, 8.598], [13.792, 5.36, 8.634], [4.29, 2.906, 9.099], [14.313, 2.143, 5.84], [8.991, 14.395, 5.069], [8.955, 5.782, 11.5], [7.966, 12.13, 0.098], [0.287, 7.346, 13.592], [3.009, 0.756, 7.659], [7.257, 10.633, 4.324]], "Te": [[7.291, 2.475, 0.29], [0.729, 7.671, 10.747], [6.675, 13.446, 2.453], [9.099, 5.367, 0.151], [1.908, 5.057, 13.935], [6.913, 7.934, 5.363], [5.906, 6.88, 14.8], [9.536, 0.596, 2.399], [11.076, 6.868, 4.017], [3.141, 0.152, 3.977], [13.222, 9.552, 0.973], [13.036, 5.37, 0.832], [14.826, 14.691, 10.1], [5.185, 4.469, 6.671], [13.647, 1.995, 3.003], [0.836, 7.371, 6.906], [12.715, 3.568, 10.667], [2.265, 9.107, 14.574], [11.362, 12.523, 14.569], [2.604, 5.694, 10.115], [8.287, 13.152, 8.124], [5.74, 11.466, 10.704], [6.055, 5.3, 11.003], [4.279, 4.214, 2.37], [6.417, 0.762, 5.679], [10.531, 1.345, 6.419], [8.595, 8.524, 9.688], [4.739, 9.934, 2.819], [11.237, 14.227, 10.828], [4.384, 8.399, 8.556], [0.168, 12.843, 1.965], [14.073, 10.514, 11.6], [3.32, 1.864, 11.812], [11.859, 7.086, 12.144], [5.337, 11.325, 14.225], [11.668, 12.95, 3.919], [7.945, 3.978, 3.925], [9.483, 4.974, 8.797], [1.919, 7.077, 3.014], [14.2, 9.824, 5.068], [0.457, 13.66, 6.211], [6.881, 1.737, 9.558], [8.795, 9.618, 13.384], [7.857, 14.44, 12.988], [4.039, 0.617, 0.172], [12.475, 4.265, 6.428], [1.088, 2.796, 8.372], [1.569, 3.828, 4.988], [8.812, 9.818, 2.043], [4.928, 12.105, 6.28], [2.195, 11.442, 8.92], [14.291, 1.084, 14.173], [8.989, 2.95, 12.22], [12.395, 7.929, 8.391], [1.953, 13.055, 13.306], [10.144, 10.469, 6.204]]}}, "structure_relaxed_by_dft": {"cubic_cell_side_angstrom": 15.14, "positions_angstrom": {"Ge": [[5.988, 14.888, 8.146], [15.102, 6.175, 4.614], [6.903, 9.26, 11.731], [10.631, 14.859, 13.474], [11.296, 3.565, 0.91], [14.128, 12.458, 4.607]], "Sb": [[5.271, 4.038, 14.713], [1.998, 10.904, 12.168], [1.813, 0.764, 1.58], [6.546, 6.705, 8.419], [3.138, 10.534, 4.982], [11.437, 7.288, 15.131], [14.192, 13.681, 12.886], [10.343, 7.709, 6.799], [1.17, 4.038, 11.771], [11.027, 2.911, 3.61], [6.5, 10.789, 8.097], [12.732, 14.6, 1.708], [4.788, 7.501, 12.471], [8.815, 12.705, 11.026], [11.805, 9.89, 3.526], [7.77, 3.165, 6.777], [11.135, 9.809, 11.709], [11.744, 2.206, 13.695], [4.314, 12.384, 1.583], [3.454, 7.762, 5.836], [2.677, 14.706, 10.504], [0.771, 9.827, 2.402], [5.533, 1.38, 2.446], [1.547, 3.707, 1.892], [8.673, 6.68, 3.098], [10.459, 2.508, 9.971], [14.615, 12.51, 8.905], [13.985, 5.46, 8.835], [4.378, 3.0, 9.185], [14.717, 2.301, 5.98], [9.11, 14.635, 5.14], [8.988, 5.992, 11.535], [8.128, 12.296, 0.151], [0.374, 7.541, 13.792], [3.029, 0.774, 7.884], [7.72, 10.515, 4.52]], "Te": [[7.484, 2.47, 0.3], [0.741, 7.975, 10.958], [6.712, 13.584, 2.426], [9.382, 5.274, 0.246], [2.243, 5.424, 14.028], [7.126, 7.848, 5.32], [6.222, 6.795, 14.787], [9.637, 0.668, 2.555], [11.402, 6.891, 4.103], [3.243, 0.165, 3.909], [13.421, 9.615, 1.075], [13.301, 5.309, 0.756], [14.999, 15.048, 10.288], [5.102, 4.425, 6.762], [13.738, 1.974, 3.194], [0.885, 7.372, 6.881], [12.895, 3.675, 10.862], [2.226, 9.365, 14.891], [11.563, 12.774, 14.795], [2.502, 5.937, 10.147], [8.297, 13.365, 8.294], [5.817, 11.559, 10.78], [6.092, 5.406, 11.008], [4.325, 4.229, 2.294], [6.523, 0.825, 5.659], [10.621, 1.386, 6.447], [8.508, 8.618, 9.691], [4.912, 9.903, 2.888], [11.332, 14.418, 10.973], [4.377, 8.584, 8.529], [0.047, 13.171, 2.346], [14.288, 10.635, 12.071], [3.047, 2.002, 12.096], [11.935, 7.169, 12.326], [5.609, 11.272, 14.454], [11.642, 13.008, 3.97], [8.027, 4.059, 3.929], [9.558, 5.055, 8.912], [1.874, 7.264, 2.983], [14.301, 9.901, 5.174], [0.18, 13.846, 6.431], [6.996, 1.763, 9.57], [8.96, 9.778, 13.459], [7.971, 14.546, 13.113], [4.218, 0.803, 0.05], [12.841, 4.359, 6.522], [1.305, 3.017, 8.393], [1.639, 3.926, 4.777], [9.015, 9.927, 2.053], [4.741, 12.335, 6.446], [2.119, 11.769, 9.267], [14.291, 1.004, 14.523], [9.05, 3.174, 12.37], [12.578, 7.972, 8.555], [1.772, 13.342, 13.619], [10.232, 10.469, 6.273]]}}, "structure_as_vasp_had_left_it": {"cubic_cell_side_angstrom": 15.125, "positions_angstrom": {"Ge": [[6.0, 14.81, 8.173], [15.094, 6.251, 4.629], [6.894, 9.246, 11.685], [10.597, 14.889, 13.461], [11.279, 3.577, 0.975], [14.131, 12.465, 4.55]], "Sb": [[5.297, 4.071, 14.631], [2.018, 10.849, 12.139], [1.652, 0.818, 1.735], [6.577, 6.668, 8.366], [3.099, 10.441, 4.942], [11.406, 7.322, 0.103], [14.137, 13.629, 12.827], [10.313, 7.821, 6.815], [1.189, 3.965, 11.771], [10.998, 2.928, 3.672], [6.537, 10.7, 8.092], [12.7, 14.61, 1.659], [4.758, 7.481, 12.404], [8.811, 12.684, 11.03], [11.657, 9.971, 3.552], [7.807, 3.09, 6.89], [11.114, 9.726, 11.67], [11.75, 2.247, 13.714], [4.236, 12.604, 1.531], [3.492, 7.706, 5.844], [2.722, 14.633, 10.561], [0.713, 9.837, 2.348], [5.479, 1.398, 2.463], [1.525, 3.784, 1.883], [8.626, 6.707, 3.134], [10.468, 2.486, 9.994], [14.664, 12.441, 8.848], [14.023, 5.486, 8.805], [4.387, 2.957, 9.211], [14.768, 2.311, 5.938], [9.09, 14.607, 5.193], [9.02, 5.998, 11.492], [8.098, 12.251, 0.162], [0.362, 7.496, 13.797], [3.064, 0.693, 7.921], [7.307, 10.632, 4.296]], "Te": [[7.413, 2.394, 0.295], [0.758, 7.939, 10.948], [6.717, 13.521, 2.502], [9.346, 5.267, 0.314], [2.258, 5.391, 14.015], [7.119, 7.936, 5.38], [6.261, 6.776, 14.708], [9.605, 0.691, 2.601], [11.359, 6.964, 4.09], [3.171, 0.255, 4.031], [13.372, 9.606, 0.982], [13.281, 5.333, 0.861], [15.021, 14.981, 10.265], [5.143, 4.408, 6.791], [13.775, 1.959, 3.172], [0.896, 7.436, 6.905], [12.925, 3.659, 10.833], [2.253, 9.327, 14.825], [11.513, 12.769, 14.759], [2.501, 5.879, 10.122], [8.328, 13.302, 8.28], [5.818, 11.556, 10.75], [6.129, 5.392, 10.98], [4.347, 4.213, 2.237], [6.501, 0.796, 5.687], [10.612, 1.37, 6.519], [8.549, 8.659, 9.633], [4.87, 9.88, 2.798], [11.342, 14.442, 10.966], [4.395, 8.541, 8.537], [0.004, 13.084, 2.222], [14.289, 10.632, 11.945], [3.115, 1.97, 12.128], [11.965, 7.133, 12.428], [5.514, 11.403, 14.396], [11.643, 13.076, 3.981], [8.108, 4.067, 4.018], [9.585, 5.043, 8.859], [1.919, 7.318, 2.997], [14.217, 9.884, 5.065], [0.273, 13.804, 6.364], [7.035, 1.71, 9.599], [8.949, 9.757, 13.447], [7.949, 14.576, 13.048], [4.083, 0.468, 0.193], [12.884, 4.381, 6.469], [1.338, 2.941, 8.422], [1.665, 4.016, 4.769], [8.856, 9.903, 1.969], [4.812, 12.225, 6.295], [2.202, 11.746, 9.21], [14.303, 0.99, 14.458], [9.058, 3.229, 12.397], [12.585, 7.977, 8.589], [1.732, 13.279, 13.627], [10.31, 10.553, 6.244]]}}, "notes_on_the_results": {"why_null": "Values of youngs_modulus_gpa, bulk_modulus_gpa and shear_modulus_gpa that aren't known to be sound are left out."}, "run_times": ["melt and quench on a learned NEP in LAMMPS, and an anneal on PET-MAD-S 1.6, 6 runs (98 to 102 atoms): 1,286 to 1,448 s each on 4 vCPUs (AMD EPYC).", "r²SCAN+rVV10 relaxation in our DFT code, 5 runs (98 to 102 atoms): 82 to 174 s each on 8 vCPUs (AMD EPYC).", "r²SCAN optical spectrum and HSE06 levels in our DFT code, 5 runs (98 to 102 atoms): 124 to 250 s each on 16 vCPUs (AMD EPYC)."]}